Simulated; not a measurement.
{"formula": "Pt2TaGa", "space_group": "P6_3/mmc", "property": "orbital make-up of the electronic states", "method": {"name": "r²SCAN, with Löwdin's projections of the states", "program": "our DFT code", "known_error": "In our tests on 61 crystals, our DFT code and VASP agreed within 0.05 eV on a centre and 1 point on a share nine times in ten, but another choice of orbitals often changes a share by 10 to 60% of itself, and typically moves a centre by 0.1 eV, or by 0.3 for an early metal's d and 0.7 for a metal's p."}, "notes": ["Our DFT code projects the states on free atoms' orbitals, made orthogonal by Löwdin's method, and our own script averages over energy, so counts and shares are approximate.", "A shell's centre is the mean energy of the middle 80% of its filled states, over all its element's atoms, and its marks are the means around their 10% and 90% points. Its count includes its share of the bonds, so a formally empty shell has one too.", "Energies are from the Fermi level, and states are counted down to −12 eV, or −17 for Ta 5d, Ga 4s and Ga 4p. A shell may have gaps between its marks, so its centre is a mean and needn't be a level. Weight in a distant band can pull a mark far out, and the centre too.", "Densities of states are of both spins, and are converged to about 5%, except beside narrow peaks and in dips. Those at the Fermi level are averaged over about 0.1 eV, so beside a steep edge they take in its tail.", "The rest of the states lies in shells that aren't named, such as most elements' outer s, or in no orbital, as between the atoms. Most metals' empty p shells aren't projected on, so their neighbours' counts and shares take in part of that weight.", "These states are calculated without spin–orbit coupling, which would split Pt 5d and Ta 5d."], "values": {"filled_shells": {"Pt 5d": {"electrons_per_atom": 8.8, "centre_eV": -4.87, "lower_mark_eV": -7.0, "upper_mark_eV": -2.6}, "Ta 5d": {"electrons_per_atom": 3.8, "centre_eV": -3.58, "lower_mark_eV": -7.2, "upper_mark_eV": -0.9}, "Ga 4s": {"electrons_per_atom": 1.2, "centre_eV": -8.19, "lower_mark_eV": -10.5, "upper_mark_eV": -2.8}, "Ga 4p": {"electrons_per_atom": 2.5, "centre_eV": -4.64, "lower_mark_eV": -8.1, "upper_mark_eV": -1.3}}, "states_at_the_fermi_level_per_eV_per_atom": 0.62, "mean_states_per_eV_per_atom_in_ranges_from_the_fermi_level": {"−1.5 to 0 eV": 0.31, "−0.3 to 0 eV": 0.24, "0 to 0.3 eV": 0.92, "0 to 1.5 eV": 0.9}, "shares_at_the_fermi_level_percent": {"Ta 5d": 44, "Pt 5d": 35, "Ga 4p": 15, "Ga 4s": 2, "the rest": 3}, "states_at_the_fermi_level_per_eV_per_atom_of_its_element": {"Pt 5d": 0.43, "Ta 5d": 1.09, "Ga 4s": 0.038, "Ga 4p": 0.38}}, "structure": {"cell": {"a": 4.251, "c": 8.332}, "sites": [["Pt", "4f", "1/3", "2/3", 0.5883], ["Ta", "2c", "1/3", "2/3", 0.25], ["Ga", "2a", 0, 0, 0]], "relaxed_in": "r²SCAN", "starting_structure": "a calculated one from the Alexandria database"}, "ground_state": {"method": "r²SCAN", "program": "our DFT code", "energy_above_hull_meV_per_atom": 89, "magnetic_order": "none"}, "notes_on_the_results": {"notes": ["Within 1.5 eV of the Fermi level the density of states, per eV and atom and averaged over about 0.1 eV, is highest (1.68) at +1.10 eV. It stays above half of that from +0.88 to +1.48 eV. Within 1.5 eV of the Fermi level it is lowest (0.13) at −0.25 eV."]}, "run_times": {"this_property": ["Our DFT code, r²SCAN single point with density of states (8 atoms, 500 k-points, 2,592-point k-mesh for the density of states): 45 s on 4 vCPUs (Intel Xeon)."]}}